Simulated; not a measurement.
{"formula": "TaVO4", "space_group": "C2/m", "property": "dielectric response", "method": {"name": "r²SCAN+U (U = 1 eV on V) finite displacements for the vibrations and the Born charges, by forces and Berry phases, and HSE06 perturbation theory for the electronic permittivity, at 0 K, in its magnetic order and averaged over that order's domains", "program": "dft", "known_error": "In our tests of this method on magnetic insulators in which HSE06 gave a value, most of them with a U, the electronic permittivity was typically 5% from the measured one (12 crystals, whose mean errors reached 10%), and the static one typically 7% (15, many measured at room temperature, whose mean errors reached 21%)."}, "notes": ["Perturbation theory here doesn't take r²SCAN with spin, so the electronic permittivity is HSE06's, on the same structure.", "The indices and the reflectance, at normal incidence, hold well below the gap and above the vibrations, and the polarisability is by Clausius and Mossotti's relation. A single permittivity is a mean over directions, and the single index and the reflectance follow from the mean electronic permittivity. The principal indices are listed lowest first, and the birefringence is their spread.", "Tensors have x along a and y in the plane of a and b, and a Born tensor is that of the atom at its site's listed position, with a row for each direction of the field. An element's sites are numbered in the structure's order.", "The listed frequencies are harmonic, at Γ and transverse, with each degenerate set given once. Stability away from Γ wasn't calculated.", "The values leave out spin–orbit coupling.", "The remaining notes are on the crystal's structure and ground state.", "In our tests on oxides, the gap in r²SCAN with a U missed measured ones by 0.5 eV on average, and was about as often too wide as too narrow.", "r²SCAN+U can choose the wrong magnetic order, or give one to a crystal that really has none."], "caution": "The crystal's structure or ground state is in some doubt; see the notes after the results.", "values": {"static_permittivity": 14.3, "electronic_permittivity": 4.28, "ionic_permittivity": 10.0, "refractive_index": 2.07, "principal_refractive_indices": [2.018, 2.056, 2.134], "birefringence": 0.116, "reflectance_below_the_gap": 0.121, "electronic_polarisability_Å3_per_formula_unit": 9.58, "static_permittivity_tensor": [[10.9, 0, -0.3], [0, 17.1, 0], [-0.3, 0, 15.0]], "electronic_permittivity_tensor": [[4.07, 0, -0.01], [0, 4.23, 0], [-0.01, 0, 4.55]], "born_charges_e": [{"site": "Ta", "mean": 6.24, "tensor": [[5.45, 0, 0.55], [0, 6.92, 0], [0.3, 0, 6.36]]}, {"site": "V", "mean": 3.99, "tensor": [[3.86, 0, -0.42], [0, 3.82, 0], [-0.4, 0, 4.31]]}, {"site": "O1", "mean": -2.59, "tensor": [[-4.28, 0, -0.56], [0, -0.98, 0], [-0.35, 0, -2.53]]}, {"site": "O2", "mean": -2.29, "tensor": [[-0.78, 0, 0.09], [0, -1.08, 0], [0.11, 0, -5.01]]}, {"site": "O3", "mean": -2.59, "tensor": [[-2.26, 0, 0.22], [0, -3.46, 0], [0.32, 0, -2.05]]}, {"site": "O4", "mean": -2.76, "tensor": [[-1.98, 0, 0.11], [0, -5.21, 0], [0.02, 0, -1.08]]}], "infrared_active_frequencies_cm-1": [159, 227, 255, 268, 280, 291, 334, 339, 387, 440, 481, 486, 645, 756, 875], "permittivity_that_each_adds": [0.77, 0.24, 0.74, 1.15, 0.59, 0.04, 0.57, 0.18, 1.87, 0.87, 1.91, 0.18, 0.27, 0.35, 0.29], "other_optical_frequencies_cm-1": [82, 118, 145, 190, 200, 251, 262, 276, 355, 365, 405, 414, 473, 476, 522, 658, 701, 866], "highest_polar_longitudinal_frequency_cm-1": 993}, "structure": {"cell": {"a": 12.602, "b": 3.835, "c": 6.67, "beta": 107.69}, "sites": [["Ta", "4i", 0.1034, 0, 0.224], ["V", "4i", 0.1994, 0, 0.8089], ["O", "4i", 0.0541, 0, 0.8663], ["O", "4i", 0.1397, 0, 0.5094], ["O", "4i", 0.255, 0, 0.1427], ["O", "4i", 0.3657, 0, 0.7973]], "relaxed_in": "r²SCAN+U (U = 1 eV on V)", "starting_structure": "a calculated one from the Alexandria database"}, "ground_state": {"method": "r²SCAN+U", "program": "dft", "energy_above_hull_meV_per_atom": 19, "magnetic_order": "antiferromagnetic", "kind_of_order_is_decided_in_this_method": false}, "notes_on_the_results": {"notes": ["Of the 10.0 that the ions add to the mean permittivity, 1.91 comes from the vibration at 481 cm⁻¹ (kinetic energy 85% O and 14% V), 1.87 from that at 387 cm⁻¹ (80% O and 14% V) and 1.15 from that at 268 cm⁻¹ (82% O and 17% V). The lowest vibration that adds 0.1 or more is at 159 cm⁻¹ (52% V, 33% Ta and 14% O), and adds 0.77. The polar vibrations' mean frequency, weighted by what each adds and taken over inverse squares, is 309 cm⁻¹.", "The lowest optical vibration's kinetic energy is 92% Ta, and the highest one's 97% O.", "The structure's symmetry forbids piezoelectricity.", "For comparison, the crystal was relaxed again and calculated wholly in PBEsol, with a U of 2.4 eV on V. Its volume there is 0.5% smaller. Its gap on the k-mesh is then 1.59 eV. That gives a mean electronic permittivity of 5.25 and a static one of 15.3, with the lowest vibration at 80 cm⁻¹. That relaxation, and any run in PBEsol with phonons or Berry phases, count in this record's times, but not in its values.", "The remaining notes are on the crystal's structure and ground state.", "The crystal lies 19 meV per atom above another structure of this formula, one from the Materials Project in space group I4_1md."]}, "run_times": {"this_property": ["r²SCAN+U finite-difference Γ-point phonons with their ground state (24 atoms, 48 k-points, spin-polarised): 52 min on 16 vCPUs (AMD EPYC).", "r²SCAN+U single point with Berry-phase polarisation, 37 runs (24 atoms, 100 k-points, spin-polarised): 1.7 to 3.9 min each on 16 vCPUs (AMD EPYC), summing to 1.9 h.", "HSE06 single point (24 atoms, 18 k-points, spin-polarised): 7.5 min on 16 vCPUs (AMD EPYC).", "HSE06 DFPT permittivity and Born charges with their ground state (24 atoms, 18 k-points, spin-polarised): 21 min on 32 vCPUs (AMD EPYC).", "PBEsol+U single point, 3 runs (24 atoms, spin-polarised): from 7 s (36 k-points) to 20 s (144 k-points) on 16 vCPUs (AMD EPYC), summing to 35 s.", "PBEsol+U single point, 2 runs (24 atoms, 18 k-points, spin-polarised, light settings): 9 s each on 4 vCPUs (AMD EPYC).", "PBEsol+U search for the lowest filling of the orbitals, 2 runs (24 atoms, 12 k-points, spin-polarised, light settings): 7 to 63 s each on 4 vCPUs (AMD EPYC).", "PBEsol+U relaxation (24 atoms, 36 k-points, spin-polarised, 6 steps): 16 s on 16 vCPUs (AMD EPYC).", "PBEsol+U single point with band energies, 2 runs (24 atoms, 144 k-points, spin-polarised): 34 s (bands at 37 k-points) and 57 s (bands at 102 k-points) on 16 vCPUs (AMD EPYC).", "PBEsol+U DFPT Γ-point phonons, permittivity and Born charges with their ground state (24 atoms, 48 k-points, 4×4×4 k-mesh for the field's response in a reduced basis, spin-polarised): 51 min on 16 vCPUs (AMD EPYC).", "Together these used 72 vCPU-hours."]}}